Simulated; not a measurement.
{"formula": "BaCO3", "space_group": "Pnma", "property": "relaxed structure and ground state", "method": {"name": "LDA", "program": "dft", "in_general": "The crystal is relaxed with density functional theory in a plane-wave PAW code, using LDA, the local density approximation, with spin. DFT starts from a learned potential's guess (PET-MAD or PET-OMat) where that lies near the starting structure, and from the starting structure too where the guess goes far. A few collinear magnetic orders are tried wherever a moment survives, and the relaxation keeps the starting symmetry unless such an order lowers it. All this is at 0 K, for perfectly ordered crystals, without zero-point energy, spin–orbit coupling, a Hubbard U or long-range dispersion forces.", "caveats": ["Its PAW files were made for PBE, and in tests two programs' LDA formation energies typically differed by 0.01 eV per atom, and by 0.02 in oxides."]}, "structure": {"cell": {"a": 6.146, "b": 5.238, "c": 8.82}, "sites": [["Ba", "4c", 0.2461, 0.25, 0.0838], ["C", "4c", 0.0857, 0.25, 0.7448], ["O", "4c", 0.0924, 0.25, 0.5993], ["O", "8d", 0.0861, 0.0376, 0.8177]], "relaxed_in": "LDA", "starting_structure": "a measured one from the Crystallography Open Database", "before_relaxation": {"space_group": "Pnma", "cell": {"a": 6.434, "b": 5.315, "c": 8.904}, "sites": [["Ba", "4c", 0.2456, 0.25, 0.0836], ["C", "4c", 0.0783, 0.25, 0.7444], ["O", "4c", 0.0894, 0.25, 0.5989], ["O", "8d", 0.082, 0.0399, 0.8168]]}}, "values": {"volume_Å3_per_atom": 14.2, "density_g_per_cm3": 4.62, "formation_energy_eV_per_atom": -2.574, "band_gap_eV": 4.27, "least_direct_gap_eV": 4.27, "magnetic_order": "none"}, "measured": ["Measured at an unlisted temperature: a = 6.434 Å, b = 5.315 Å and c = 8.904 Å (Antao and Hassan, The Canadian Mineralogist, 2009; COD 9013804). The relaxed volume is 6.8% smaller. In the measured cell, the relaxed fractional coordinates put every atom within 0.05 Å of its measured place."], "notes_on_the_results": {"notes": ["Relaxed BaCO₃: space group Pnma, 20 atoms in the primitive cell, 14.20 Å³ per atom, 4.62 g/cm³", "Neighbours: Ba has 9 O at 2.67 to 2.80 Å. C has 3 O at 1.28 Å. O1 has 1 C at 1.28 Å and 3 Ba (1 at 2.67 and 2 at 2.80 Å). O2 has 1 C at 1.28 Å and 3 Ba (1 at 2.68, 1 at 2.75 and 1 at 2.78 Å).", "Formation energy: −2.574 eV per atom, from bcc Ba (space group Im-3m), graphite (space group P6_3/mmc) and O₂ molecules.", "Magnetism: no moments survive from a start with parallel spins.", "Band gap (LDA): 4.27 eV, direct, at Γ."]}, "run_times": {"this_calculation": ["LDA single point, 2 runs (20 atoms): 11 s (36 k-points, spin-polarised) and 16 s (144 k-points) on 4 vCPUs (AMD EPYC).", "LDA relaxation (20 atoms, 36 k-points, 7 steps): 8 s on 4 vCPUs (AMD EPYC).", "LDA single point with band energies (20 atoms, 36 k-points, bands at 72 k-points): 6 s on 16 vCPUs (AMD EPYC).", "LDA single point with band energies (20 atoms, 36 k-points, bands at 4 k-points): 9 s on 4 vCPUs (AMD EPYC).", "Together these used 4.5 vCPU-minutes."]}}